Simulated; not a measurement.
{"formula": "CaZn2", "space_group": "Imma", "property": "electron–phonon coupling and superconductivity", "method": {"name": "Harmonic phonons and their coupling to the electrons by linear response in r²SCAN, without spin–orbit coupling, and then the isotropic Eliashberg equations, with an assumed μ* of 0.13, the conventional value (arXiv:cond-mat/9604124), which we take at the phonons' root mean square energy", "program": "our DFT code", "known_error": "In our tests on 39 superconductors it gave 0.3 to 5.5 times the measured transition temperature, and typically 1.3 times, on 20 its λ was typically 1.5 times the value inferred from experiment, and a few metals that hardly superconduct, or don't, got transitions of up to 12 K."}, "notes": ["The mesh of phonons stands for a supercell 12 Å wide. The electrons' smearing of 0.4 eV, with which the phonons were calculated, can hide a weak charge-density wave. For the sums over the Fermi surface, the phonons and their coupling were interpolated onto a much denser mesh.", "A transition temperature of zero means that none was found down to 0.1 K.", "Our own script gets the gap at 0 K, which is Δ and not 2Δ, from the isotropic transition by Mitrović's fit, the coherence length from that gap, and the penetration depth from λ and the plasma energy, as means over directions for a crystal without defects."], "caution": "Some of these results are doubtful; see the notes after them.", "structure": {"cell": {"a": 4.536, "b": 7.329, "c": 7.44}, "sites": [["Ca", "4e", 0, 0.25, 0.0516], ["Zn", "8h", 0, 0.0636, 0.6636]], "relaxed_in": "r²SCAN", "starting_structure": "a calculated one from the Materials Project"}, "values": {"electron_phonon_coupling_lambda": 0.38, "lambda_by_the_element_that_moves": {"Ca": 0.1, "Zn": 0.28}, "three_lowest_branches_share_of_lambda_percent": 35, "most_strongly_coupled_share_of_the_zone_that_gives_half_of_lambda_percent": 44, "superconducting_temperature_K": 0.13, "superconducting_temperature_at_other_mu_star_K": {"0.10": 0.37, "0.16": 0}, "superconducting_temperature_anisotropic_K": 0.15, "superconducting_temperature_by_mcmillans_formula_K": 0.16, "superconducting_temperature_by_allen_and_dynes_formula_K": 0.16, "superconducting_gap_meV": 0.02, "london_penetration_depth_nm": 50, "coherence_length_nm": 4600, "sommerfeld_coefficient_with_phonon_enhancement_mJ_per_K2_per_mol_of_formula_units": 4.4, "states_of_both_spins_at_fermi_level_per_eV_per_atom": 0.45, "plasma_energy_eV": 4.7, "root_mean_square_fermi_speed_1e6_m_per_s": 0.62, "coupling_weighted_logarithmic_mean_phonon_energy_meV": 12, "coupling_weighted_root_mean_square_phonon_energy_meV": 15, "lambda_times_mean_square_phonon_energy_meV2": 82, "phonon_energy_below_which_half_of_lambda_lies_meV": 13, "highest_phonon_energy_meV": 26}, "ground_state": {"method": "r²SCAN", "program": "our DFT code", "energy_above_hull_meV_per_atom": 0, "magnetic_order": "none"}, "notes_on_the_results": {"notes": ["The anisotropic transition temperature is from equations that let the gap vary over the Fermi surface, and follow the density of states away from the Fermi level. At a quarter of that temperature, the middle 90% of the states at the Fermi level have gaps of 0.017 to 0.028 meV, a spread of 49% of their mean. With a transition under 1 K, that spread is unsure, and isn't among the values.", "With an eighth of the points on the mesh for the Fermi surface, λ comes out within 1%, and the transition within 0.1 K. The full mesh's density of states is within 3% of the converged one. The phonons' own mesh wasn't refined. At q = (0, 0.5, 0.5) and q = (0.5, 0, 0.5) in the reciprocal axes of the cell that is given, where a distortion would double the primitive cell, the phonons are merely interpolated, so an instability there could be missed.", "The remaining notes are on the crystal's structure and ground state.", "Only estimates put some other structures of this formula higher, so one may still be lower. They rest on stored DFT results in ABINIT's r²SCAN, shifted by a fit to the scale of our DFT code's r²SCAN. Only the shift depends on structures that a learned potential relaxed."]}, "run_times": {"this_property": ["Our DFT code, r²SCAN single point, 2 runs (6 atoms): 5 s (75 k-points) and 13 s (768 k-points) on 4 vCPUs (AMD EPYC).", "Our DFT code, r²SCAN relaxation (6 atoms, 320 k-points, 2 steps): 12 s on 4 vCPUs (AMD EPYC).", "Our DFT code, r²SCAN DFPT electron–phonon coupling with its ground state, Boltzmann resistivity and Eliashberg equations (6 atoms, 432 k-points, 16-point q-mesh, 8,192-point fine k- and q-mesh): 27 min on 60 vCPUs (Intel Xeon).", "Together these used 27 vCPU-hours."]}}